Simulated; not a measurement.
{"formula": "(NH4)2H2P2O6", "space_group": "Pccn", "property": "electric field gradients and quadrupole couplings", "method": {"name": "r²SCAN+rVV10", "program": "dft", "known_error": "In our tests on 74 crystals, 83 quadrupole couplings of various elements lay typically 10% from the measured ones, and within 25% four times in five, though small ones can be far off."}, "notes": ["The gradients are for atoms at rest. Vzz is the tensor's principal value of largest size. A coupling is the size of eQVzz/h, for the isotope's tabulated quadrupole moment Q (Stone, IAEA, INDC(NDS)-0833, 2021). A site's number counts its element's sites in the structure's order.", "Our tests had no ²H, and no ¹⁴N in a molecule. Where water or a CH₃, NH₃ or NH₄ group turns, a measured coupling is an average, and can be far smaller.", "The remaining notes are on the crystal's structure and ground state.", "In a crystal of molecules, the gap in r²SCAN+rVV10 was typically 35 to 45% narrower than by G₀W₀ in our tests."], "values": {"sites": {"N": {"Vzz_1e21_V_per_m2": 1.16, "asymmetry": 0.61, "Vzz_axis": "towards a neighbouring H", "isotope": "14N", "quadrupole_coupling_size_MHz": 0.573, "highest_NQR_line_MHz": 0.518}, "H1": {"Vzz_1e21_V_per_m2": 2.05, "asymmetry": 0.13, "isotope": "2H", "quadrupole_coupling_size_MHz": 0.141, "highest_NQR_line_MHz": 0.111}, "H2": {"Vzz_1e21_V_per_m2": 2.55, "asymmetry": 0.02, "isotope": "2H", "quadrupole_coupling_size_MHz": 0.176, "highest_NQR_line_MHz": 0.133}, "H3": {"Vzz_1e21_V_per_m2": 2.33, "asymmetry": 0.01, "isotope": "2H", "quadrupole_coupling_size_MHz": 0.161, "highest_NQR_line_MHz": 0.121}, "H4": {"Vzz_1e21_V_per_m2": 2.68, "asymmetry": 0.01, "isotope": "2H", "quadrupole_coupling_size_MHz": 0.185, "highest_NQR_line_MHz": 0.14}, "H5": {"Vzz_1e21_V_per_m2": 3.18, "asymmetry": 0.02, "isotope": "2H", "quadrupole_coupling_size_MHz": 0.22, "highest_NQR_line_MHz": 0.166}, "P": {"Vzz_1e21_V_per_m2": 2.91, "asymmetry": 0.07}, "O1": {"Vzz_1e21_V_per_m2": 10.0, "asymmetry": 0.68, "isotope": "17O", "quadrupole_coupling_size_MHz": 6.22, "highest_NQR_line_MHz": 1.73}, "O2": {"Vzz_1e21_V_per_m2": 7.51, "asymmetry": 0.15, "isotope": "17O", "quadrupole_coupling_size_MHz": 4.65, "highest_NQR_line_MHz": 1.39}, "O3": {"Vzz_1e21_V_per_m2": 6.72, "asymmetry": 0.11, "isotope": "17O", "quadrupole_coupling_size_MHz": 4.16, "highest_NQR_line_MHz": 1.24}}}, "structure": {"cell": {"a": 7.058, "b": 11.42, "c": 9.263}, "sites": [["N", "8e", 0.2334, 0.0165, 0.0784], ["H", "8e", 0.016, 0.7336, 0.0998], ["H", "8e", 0.1429, 0.0853, 0.0543], ["H", "8e", 0.1412, 0.0502, 0.6214], ["H", "8e", 0.1697, 0.5361, 0.6554], ["H", "8e", 0.235, 0.5314, -0.0117], ["P", "8e", 0.0969, 0.7391, 0.8265], ["O", "8e", 0.0141, 0.6892, 0.196], ["O", "8e", 0.0233, 0.7008, 0.4617], ["O", "8e", 0.0627, 0.6085, 0.8143]], "relaxed_in": "r²SCAN+rVV10", "starting_structure": "a measured one from the Crystallography Open Database"}, "ground_state": {"method": "r²SCAN+rVV10", "program": "dft", "energy_above_hull_meV_per_atom": 23, "magnetic_order": "none"}, "notes_on_the_results": {"notes": ["By Löwdin's projections, N's p orbital along the axis of Vzz holds 1.39 electrons, and the two across it 1.43 each on average. These counts move charge from anions to cations, so they compare only between sites with like neighbours, and to about 0.03 electron. In our tests an imbalance of under 0.2 electron followed the gradient poorly."]}, "run_times": {"this_property": ["r²SCAN+rVV10 single point with electric field gradients (80 atoms, 48 k-points): 27 s on 16 vCPUs (Intel Xeon).", "r²SCAN+rVV10 single point (80 atoms, 48 k-points): 44 s on 16 vCPUs (Intel Xeon).", "Together these used 19 vCPU-minutes."]}}